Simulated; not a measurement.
{"material": "amorphous Si₅₇B₄₃ at 2.336 g/cm³", "family": "covalent amorphous films", "design": {"base": "Si", "second": "B", "second_percent": 43, "third": null, "third_percent": 0, "fourth": null, "fourth_percent": 0, "packing": 99}, "nominal_atomic_percent": {"B": 43.0, "Si": 57.0}, "method": "Learned potentials (NEPs) cooled 6 melts of about 100 atoms (starting temperature 2200 to 2800 K) at 4.8 to 25 K/ps, at the design's density. Of several coolings of each, the amorphous one of lowest energy was annealed by the learned potential PET-MAD. The amorphous ones were 6 from NEP89. r²SCAN+rVV10 then relaxed each glass's atoms at 0 K. Springs hindered gas molecules from forming while it was hot, and where there is Si they also hinder any O from bonding to C or H. The density is an input. So fast a quench leaves far more dangling bonds than a real film has, and the composition may really crystallise or unmix. VASP then calculated the cells in r²SCAN+rVV10 at one k-point, without spin. A cell counts as relaxed if no force is over 0.15 eV/Å. A learned potential proposes how the ions follow a strain or a field, and directions in which it slides are pinned. That can leave one cell's modulus a fifth too high. The moduli are Voigt's averages, an upper bound. Neighbours are counted within 0.4 Å of the sum of their covalent radii but not across four-membered rings, and their means are over the atoms other than hydrogen. The mean bond length averages each kind of bond's median, and leaves out bonds to hydrogen. The formation energy is from the elements' crystals and molecules, whose runs had their own cutoff and k-meshes, with no correction. The electrons' responses are plain r²SCAN's. The spectrum is of independent electrons on a finer mesh, with the empty bands raised by HSE06's shift. The index is at 633 nm, from ε∞ in a finite field, with that spectrum's dispersion. A defect's absorption can pull a cell's index below √ε∞.", "check_against_measurements": {"summary": "Against measurements on deposited films, at their measured densities, this method's mean error, and its root-mean-square error in a change, were: Young's modulus 15% high and 31% (9 cases, and 4 with no value); index 31% high and 76% (10 cases, and 7 with no value); dielectric constant κ 4% low and 23% (13 cases, and 1 with no value). Over amorphous materials of all sorts, they were 1% high and 2% for 50 bond lengths, and 1% high and 13% for 53 coordination numbers. The index did no better than predicting no change. No formation energy or thermal conductivity was compared.", "properties": {"Young's modulus": {"bar": "missed, with an error in a change of 31%, against a bar of 22% and 143% for predicting no change", "least_change_taken_as_resolved": "37%"}, "dielectric constant κ": {"bar": "missed, with an error in a change of 23%, against a bar of 15% and 40% for predicting no change", "least_change_taken_as_resolved": "27%"}, "mean bond length": {"bar": "missed, with an error in a change of 2.7% among films, against a bar of 2% and 22% for predicting no change", "least_change_taken_as_resolved": "4%"}, "mean coordination number": {"bar": "missed, with an error in a change of 13% (15% among films), against a bar of 10% and 69% for predicting no change", "least_change_taken_as_resolved": "17%"}}, "failed": {"refractive index": "an error in a change of 76%, against a bar of 3.5% and 18% for predicting no change"}}, "density_g_per_cm3": {"mean": 2.336, "standard_error": 0.0, "cells": 6}, "youngs_modulus_gpa": {"mean": 144.047, "standard_error": 2.94, "cells": 6}, "mean_coordination": {"mean": 4.68, "standard_error": 0.05, "cells": 6}, "mean_bond_length_angstrom": {"mean": 2.082, "standard_error": 0.004, "cells": 6}, "formation_energy_ev_per_atom": {"mean": 0.312, "standard_error": 0.008, "cells": 6}, "pressure_gpa": {"mean": -2.453, "standard_error": 0.477, "cells": 6}, "reuss_lower_bound_on_youngs_modulus_gpa": 140.592, "neighbours": {"B": {"B": {"number": 3.496, "median_distance_angstrom": 1.79}, "Si": {"number": 1.86, "median_distance_angstrom": 2.065}}, "Si": {"B": {"number": 1.404, "median_distance_angstrom": 2.065}, "Si": {"number": 2.766, "median_distance_angstrom": 2.377}}}, "notes_on_the_results": {"remarks": ["Cell 1 gave no response to a field. Its gap in r²SCAN is under 0.25 eV, which is too narrow for a finite field.", "Cell 2 gave no response to a field. The electrons didn't reach self-consistency.", "Cell 3 gave no response to a field. Its gap in r²SCAN is under 0.25 eV, which is too narrow for a finite field.", "Cell 4 gave no response to a field. Its gap in r²SCAN is under 0.25 eV, which is too narrow for a finite field.", "HSE06's highest filled and lowest empty levels at Γ, which may be a defect's, lie 0.33, 0.42, 0.33, 0.47 eV apart in the cells. It puts the six levels on each side of the gap 0.32 eV further apart, on average, than r²SCAN does."]}, "run_times": ["melt and quenches on learned NEPs in LAMMPS, and an anneal on PET-MAD-S 1.6, 6 runs (98 to 102 atoms): 2,373 to 3,679 s each on 4 vCPUs (Intel Xeon).", "r²SCAN+rVV10 relaxation in VASP, 6 runs (98 to 102 atoms): 322 to 1,120 s each on 16 vCPUs (AMD EPYC, Intel Xeon).", "a step, with no result, 4 runs: 46 to 5,158 s each on 16 vCPUs (AMD EPYC, Intel Xeon).", "r²SCAN+rVV10 elastic constants in VASP, 6 runs (98 to 102 atoms): 464 to 851 s each on 16 vCPUs (AMD EPYC, Intel Xeon).", "HSE06 levels in VASP, 4 runs (98 to 102 atoms): 72 to 118 s each on 16 vCPUs (AMD EPYC).", "r²SCAN optical spectrum in VASP, 4 runs (98 to 102 atoms): 260 to 449 s each on 16 vCPUs (AMD EPYC)."]}